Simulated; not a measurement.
{"formula": "Zr2CuAl3", "space_group": "P6_3/mmc", "property": "magnetic ground state among collinear orders", "method": {"name": "r²SCAN", "program": "dft", "known_error": "On metals with no moment on V to Ni or in an f shell in our tests, it told rightly whether a magnet has a net moment or is an antiferromagnet in 4 of 7, gave moments to 7 of 18 that have no magnetic order, and made weak magnets' moments several times too large. Its competing phases and elements may have used any of our builds. Put on one zero, their energies agreed within 0.13 meV per atom in nine of ten, but about one magnetic run in fifty ended in another state."}, "notes": ["The moments are spins alone, and a site's is that within a sphere whose radius is about 0.4 of its atom's shortest bond.", "r²SCAN can give a metal moments that are too large, or that the real one lacks, and can choose the wrong order."], "caution": "Some of these results are doubtful; see the notes after them.", "values": {"magnetic_order": "ferromagnetic", "kind_of_order_is_decided_in_this_method": true, "net_moment_μB_per_formula_unit": 1.39, "magnetisation_T": 0.16, "site_moments_μB": {"Zr": 0.43}, "spin_polarisation_at_fermi_level_percent": -16, "list_of_orders": [{"order": "parallel spins", "energy_meV_per_magnetic_atom": 0}, {"order": "spins opposed in 1/3 of the Zr–Zr pairs at 3.27 Å and all at 6.25 Å (0.3 μB on Zr)", "energy_meV_per_magnetic_atom": 11.8}, {"order": "spins opposed in 1/3 of the Zr–Zr pairs at 3.27 Å and 2/3 at 6.25 Å (0.3 μB on Zr)", "energy_meV_per_magnetic_atom": 12.2}, {"order": "spins opposed in 2/3 of the Zr–Zr pairs at 3.27 Å and none at 6.25 Å (0.2 μB on Zr)", "energy_meV_per_magnetic_atom": 20}]}, "structure": {"cell": {"a": 5.319, "c": 8.274}, "sites": [["Zr", "4f", "1/3", "2/3", 0.0686], ["Cu", "2a", 0, 0, 0], ["Al", "6h", 0.8316, 0.6632, 0.25]], "relaxed_in": "r²SCAN", "starting_structure": "a calculated one from the Alexandria database"}, "ground_state": {"method": "r²SCAN", "program": "dft", "energy_above_hull_meV_per_atom": 0}, "notes_on_the_results": {"notes": ["By their coarse meshes of k-points, the list's energies can be several meV off.", "The polarisation is averaged over about 0.1 eV, and is negative since it favours the minority spin.", "This is the lowest state found from ten collinear starts. The list's distances and energies, per Zr, are from rougher runs with fewer k-points, on the structure relaxed from parallel spins. With the two compared states relaxed and with the full k-points, the best other state lies 10.4 meV per Zr higher. The list leaves out the state without moments, which lies at +25."]}}